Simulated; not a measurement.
{"formula": "C3H10NBr", "space_group": "P2_1/m", "property": "electric field gradients and quadrupole couplings", "method": {"name": "r²SCAN+rVV10", "program": "dft", "known_error": "In our tests on 74 crystals, 83 quadrupole couplings of various elements lay typically 10% from the measured ones, and within 25% four times in five, though small ones can be far off."}, "notes": ["The gradients are for atoms at rest. Vzz is the tensor's principal value of largest size. A coupling is the size of eQVzz/h, for the isotope's tabulated quadrupole moment Q (Stone, IAEA, INDC(NDS)-0833, 2021). A site's number counts its element's sites in the structure's order.", "Our tests had no ²H, and no ¹⁴N in a molecule. Where water or a CH₃, NH₃ or NH₄ group turns, a measured coupling is an average, and can be far smaller.", "The remaining notes are on the crystal's structure and ground state.", "In a crystal of molecules, the gap in r²SCAN+rVV10 was typically 35 to 45% narrower than by G₀W₀ in our tests."], "structure": {"cell": {"a": 5.294, "b": 7.839, "c": 6.666, "beta": 104.61}, "sites": [["C", "2e", 0.2271, 0.25, 0.1276], ["C", "4f", 0.098, 0.5937, 0.7409], ["H", "2e", 0.0972, 0.25, -0.0277], ["H", "2e", 0.1968, 0.25, 0.4268], ["H", "4f", 0.0301, 0.5171, 0.2818], ["H", "4f", 0.2116, 0.5976, 0.6258], ["H", "4f", 0.2275, 0.5933, 0.8966], ["H", "4f", 0.3476, 0.1358, 0.1525], ["N", "2e", 0.0654, 0.25, 0.28], ["Br", "2e", 0.5418, 0.25, 0.6984]], "relaxed_in": "r²SCAN+rVV10", "starting_structure": "a measured one from the Crystallography Open Database"}, "values": {"sites": {"C1": {"Vzz_1e21_V_per_m2": 3.88, "asymmetry": 0.01}, "C2": {"Vzz_1e21_V_per_m2": 3.98, "asymmetry": 0.03}, "H1": {"Vzz_1e21_V_per_m2": 2.7, "asymmetry": 0.06, "isotope": "2H", "quadrupole_coupling_size_MHz": 0.187, "highest_NQR_line_MHz": 0.143}, "H2": {"Vzz_1e21_V_per_m2": 2.3, "asymmetry": 0.0, "isotope": "2H", "quadrupole_coupling_size_MHz": 0.159, "highest_NQR_line_MHz": 0.12}, "H3": {"Vzz_1e21_V_per_m2": 2.65, "asymmetry": 0.07, "isotope": "2H", "quadrupole_coupling_size_MHz": 0.183, "highest_NQR_line_MHz": 0.14}, "H4": {"Vzz_1e21_V_per_m2": 2.67, "asymmetry": 0.06, "isotope": "2H", "quadrupole_coupling_size_MHz": 0.185, "highest_NQR_line_MHz": 0.141}, "H5": {"Vzz_1e21_V_per_m2": 2.66, "asymmetry": 0.07, "isotope": "2H", "quadrupole_coupling_size_MHz": 0.184, "highest_NQR_line_MHz": 0.141}, "H6": {"Vzz_1e21_V_per_m2": 2.73, "asymmetry": 0.07, "isotope": "2H", "quadrupole_coupling_size_MHz": 0.188, "highest_NQR_line_MHz": 0.145}, "N": {"Vzz_1e21_V_per_m2": -2.37, "asymmetry": 0.02, "isotope": "14N", "quadrupole_coupling_size_MHz": 1.17, "highest_NQR_line_MHz": 0.883}, "Br": {"Vzz_1e21_V_per_m2": 5.82, "asymmetry": 0.1, "Vzz_axis": "towards a neighbouring H", "isotope": "79Br", "quadrupole_coupling_size_MHz": 43.4, "highest_NQR_line_MHz": 21.8}}}, "ground_state": {"method": "r²SCAN+rVV10", "program": "dft", "energy_above_hull_meV_per_atom": 94, "magnetic_order": "none"}, "notes_on_the_results": {"notes": ["By Löwdin's projections, Br's p orbital along the axis of Vzz holds 1.85 electrons, and the two across it 1.93 each on average. These counts move charge from anions to cations, so they compare only between sites with like neighbours, and to about 0.03 electron. In our tests an imbalance of under 0.2 electron followed the gradient poorly."]}, "run_times": {"this_property": ["r²SCAN+rVV10 single point with electric field gradients (30 atoms, 144 k-points): 7 s on 16 vCPUs (AMD EPYC).", "r²SCAN+rVV10 single point (30 atoms, 144 k-points): 9 s on 16 vCPUs (AMD EPYC).", "Together these used 4.3 vCPU-minutes."]}}